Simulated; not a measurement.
{"formula": "V5Rh4Pd", "space_group": "P4/mmm", "property": "electric field gradients and quadrupole couplings", "method": {"name": "r²SCAN", "program": "our DFT code", "known_error": "In our tests on 74 crystals, none a known magnet or with a U, 83 quadrupole couplings lay typically 10% from the measured ones, but small ones can be far off, and in four salts with nearly degenerate d orbitals Fe's Mössbauer splittings were mostly 1.6 to 3 times too large."}, "notes": ["The gradients are for atoms at rest. Vzz is the tensor's principal value of largest size. A coupling is the size of eQVzz/h, for the isotope's tabulated quadrupole moment Q (Stone, IAEA, INDC(NDS)-0833, 2021). A site's number counts its element's sites in the structure's order.", "The gradient at Pd is what is left of large parts that cancel. In our repeats of gradients over 0.3 × 10²¹ V/m² that passed our other checks, our DFT code's and VASP's sizes differed by over a quarter at 3 of 36 sites of Pd and 12 of 55 of Pt.", "The gradients are those of the magnetic state, whose order, uneven filling of the orbitals or slight distortion can give a site a gradient or an asymmetry that the structure's symmetry forbids. Where it makes a site's atoms differ, the largest is given. An NQR line leaves out the hyperfine field of that order, which would split it.", "The remaining notes are on the crystal's structure and ground state.", "r²SCAN can give a metal moments that are too large, or that the real one lacks, and can choose the wrong order."], "caution": "Some of these results are doubtful; see the notes after them.", "structure": {"cell": {"a": 2.717, "c": 18.395}, "sites": [["V", "1a", 0, 0, 0], ["V", "2g", 0, 0, 0.1975], ["V", "2g", 0, 0, 0.3943], ["Rh", "2h", 0.5, 0.5, 0.0982], ["Rh", "2h", 0.5, 0.5, 0.2953], ["Pd", "1d", 0.5, 0.5, 0.5]], "relaxed_in": "r²SCAN", "starting_structure": "a calculated one from the Alexandria database"}, "values": {"sites": {"V1": {"Vzz_1e21_V_per_m2": 1.1, "asymmetry": 0.0, "Vzz_axis": "along c", "isotope": "51V", "quadrupole_coupling_size_MHz": 1.38, "highest_NQR_line_MHz": 0.296}, "V2": {"Vzz_1e21_V_per_m2": 1.12, "asymmetry": 0.0, "Vzz_axis": "along c", "isotope": "51V", "quadrupole_coupling_size_MHz": 1.4, "highest_NQR_line_MHz": 0.3}, "V3": {"Vzz_1e21_V_per_m2": 2.42, "asymmetry": 0.0, "Vzz_axis": "along c", "isotope": "51V", "quadrupole_coupling_size_MHz": 3.04, "highest_NQR_line_MHz": 0.651}, "Rh1": {"Vzz_1e21_V_per_m2": 5.21, "asymmetry": 0.0}, "Rh2": {"Vzz_1e21_V_per_m2": 4.81, "asymmetry": 0.0}, "Pd": {"Vzz_1e21_V_per_m2": 1.61, "asymmetry": 0.0, "isotope": "105Pd", "quadrupole_coupling_size_MHz": 25.7, "highest_NQR_line_MHz": 7.72}}}, "ground_state": {"method": "r²SCAN", "program": "our DFT code", "energy_above_hull_meV_per_atom": 50, "magnetic_order": "antiferromagnetic"}, "notes_on_the_results": {"notes": ["By Löwdin's projections, V1's d orbitals hold 3.85 electrons, and dxy + dx²−y² − (dxz + dyz)/2 − dz² is +0.16, with z along the axis of Vzz; V2's d orbitals hold 3.86 electrons, and dxy + dx²−y² − (dxz + dyz)/2 − dz² is +0.17, with z along the axis of Vzz; V3's d orbitals hold 3.85 electrons, and dxy + dx²−y² − (dxz + dyz)/2 − dz² is +0.28, with z along the axis of Vzz. These counts move charge from anions to cations, so they compare only between sites with like neighbours, and to about 0.03 electron. A positive imbalance makes Vzz more positive, but uneven p orbitals, which aren't counted, often outweigh it.", "At Rh1, Rh2 and Pd, a coarser mesh of k-points may change the gradient by up to a quarter, or by 0.04 × 10²¹ V/m² where it is small."]}, "run_times": {"this_property": ["Our DFT code, r²SCAN single point with electric field gradients, 2 runs (20 atoms, spin-polarised): 63 s (324 k-points) and 1.7 min (676 k-points) on 16 vCPUs (AMD EPYC).", "Our DFT code, r²SCAN single point (20 atoms, 392 k-points, spin-polarised): 1.7 min on 16 vCPUs (AMD EPYC).", "Together these used 71 vCPU-minutes."]}}